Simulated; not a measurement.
{"material": "amorphous Si₇₃B₂₇ oxynitride with 48% N", "family": "silicate glasses and oxynitrides", "design": {"base": "Si", "second": "B", "second_percent": 27, "third": null, "third_percent": 0, "fourth": null, "fourth_percent": 0, "nitrogen": 48}, "nominal_atomic_percent": {"B": 10.78, "N": 28.83, "O": 31.23, "Si": 29.15}, "method": "One cell of this glass, which learned potentials quenched from the melt and DFT then relaxed. One cell's values scatter about the glass's. Springs kept the hot anions from pairing. So fast a quench leaves more disorder than a real glass has, and the composition may really crystallise or unmix. VASP then calculated the cells in r²SCAN+rVV10 at one k-point, without spin. A cell counts as relaxed if no force is over 0.15 eV/Å. A learned potential proposes how the ions follow a strain or a field, and directions in which it slides are pinned. That can leave one cell's modulus a fifth too high. The moduli are Voigt's averages, an upper bound. Neighbours are counted within 1.32 times the cation's usual distance to its three nearest anions, and their means are over the cations. The mean bond length averages each kind of bond's median. The formation energy is from the elements' crystals and molecules, whose runs had their own cutoff and k-meshes, with no correction. The electrons' responses are plain r²SCAN's. The spectrum is of independent electrons on a finer mesh, with the empty bands raised by HSE06's shift. Tauc's line is fitted where α is 30,000 to 200,000 per cm, and no gap is given where it ends well below the cells' lowest transitions. The index is at 633 nm, from ε∞ in a finite field, with that spectrum's dispersion.", "check_against_measurements": {"summary": "Against measurements on dense films and bulk glasses of oxides and oxynitrides, this method's mean error, and its root-mean-square error in a change, were: density 1% low and 5% (45 cases); Young's modulus 18% low and 21% (29 cases); index 1% high and 3% (34 cases); dielectric constant κ 3% low and 37% (76 cases); Tauc gap 13% low and 23% (31 cases, and 1 with no value). Over amorphous materials of all sorts, they were 1% high and 2% for 50 bond lengths, and 1% high and 13% for 53 coordination numbers. No formation energy or thermal conductivity was compared.", "properties": {"density": {"bar": "met", "least_change_taken_as_resolved": "12%"}, "Young's modulus": {"bar": "missed, with an error in a change of 21% (23% among films), against a bar of 11% and 64% for predicting no change", "least_change_taken_as_resolved": "26%"}, "refractive index": {"bar": "missed, with an error in a change of 4.1% among films, against a bar of 3.5% and 19% for predicting no change", "least_change_taken_as_resolved": "7%"}, "dielectric constant κ": {"bar": "missed, with an error in a change of 37% (45% among films), against a bar of 15% and 90% for predicting no change", "least_change_taken_as_resolved": "45%"}, "Tauc gap": {"bar": "missed, with an error in a change of 23%, against a bar of 9% and 39% for predicting no change", "least_change_taken_as_resolved": "26%"}, "mean bond length": {"bar": "missed, with an error in a change of 2.7% among films, against a bar of 2% and 22% for predicting no change", "least_change_taken_as_resolved": "4%"}, "mean coordination number": {"bar": "missed, with an error in a change of 13% (15% among films), against a bar of 10% and 69% for predicting no change", "least_change_taken_as_resolved": "17%"}}}, "caution": "Some of these results are doubtful; see the notes after them.", "atoms_in_the_cell": {"B": 10, "N": 28, "O": 31, "Si": 29}, "density_g_per_cm3": 2.417, "youngs_modulus_gpa": 132.612, "mean_coordination": 3.718, "mean_bond_length_angstrom": 1.635, "formation_energy_ev_per_atom": -1.891, "static_dielectric_constant": 4.986, "refractive_index": 1.685, "tauc_gap_ev": 5.783, "bulk_modulus_gpa": 90.322, "shear_modulus_gpa": 52.821, "electronic_dielectric_constant": 2.786, "hse06_gap_between_levels_at_gamma_ev": 5.065, "failures": [], "structure_from_the_learned_potential": {"cubic_cell_side_angstrom": 10.781, "positions_angstrom": {"B": [[4.397, 0.875, 1.094], [6.744, 8.899, 0.842], [6.501, 0.776, 3.177], [9.234, 1.304, 5.645], [8.86, 10.36, 0.913], [6.795, 9.293, 9.102], [4.343, 9.491, 9.233], [10.539, 7.716, 3.73], [4.758, 7.234, 4.823], [2.954, 5.568, 0.513]], "N": [[1.889, 6.254, 10.617], [1.15, 7.849, 3.975], [1.488, 8.975, 10.274], [10.331, 7.774, 8.88], [6.219, 4.372, 7.124], [3.657, 10.434, 0.969], [1.287, 1.933, 7.614], [9.784, 0.376, 6.513], [7.991, 9.06, 8.293], [6.909, 1.991, 2.686], [3.526, 1.748, 1.912], [0.973, 9.828, 7.698], [5.187, 3.671, 1.052], [4.771, 5.797, 5.114], [5.598, 9.998, 8.776], [6.09, 10.466, 3.679], [8.306, 6.539, 2.149], [10.191, 2.16, 10.129], [10.147, 6.351, 4.149], [8.662, 2.107, 4.869], [3.472, 3.585, 6.314], [10.077, 4.754, 0.298], [4.484, 1.678, 7.412], [4.034, 8.316, 10.083], [9.879, 10.117, 10.678], [10.189, 7.636, 0.957], [7.941, 9.394, 1.477], [2.421, 4.391, 1.162]], "O": [[4.395, 3.826, 9.079], [1.429, 0.862, 9.925], [8.563, 3.975, 8.835], [6.454, 5.129, 9.723], [7.973, 6.326, 7.754], [2.065, 0.818, 5.727], [6.366, 3.615, 4.601], [3.619, 7.939, 4.531], [8.562, 4.159, 3.195], [4.248, 5.84, 0.18], [7.173, 0.668, 7.347], [7.736, 3.013, 0.318], [5.922, 7.937, 4.888], [3.604, 3.927, 3.523], [6.75, 8.657, 10.296], [9.668, 8.705, 3.387], [2.382, 10.155, 3.295], [7.77, 9.567, 5.625], [1.969, 5.375, 5.039], [5.637, 8.599, 1.56], [9.114, 0.825, 1.424], [5.655, 1.116, 0.582], [3.328, 10.266, 8.725], [1.381, 3.77, 9.569], [5.208, 10.15, 6.152], [0.938, 0.804, 1.593], [7.576, 5.837, 4.922], [2.233, 7.478, 8.197], [3.134, 8.014, 1.972], [8.364, 6.709, 10.154], [0.44, 7.178, 6.431]], "Si": [[8.929, 8.161, 2.061], [7.317, 4.941, 8.352], [9.243, 6.235, 0.663], [10.623, 8.605, 10.419], [4.771, 3.426, 7.513], [6.283, 4.99, 5.457], [5.094, 4.585, 10.371], [0.852, 6.505, 5.009], [2.453, 0.379, 2.016], [0.866, 2.286, 9.213], [6.227, 9.529, 5.035], [10.512, 0.857, 0.47], [9.09, 3.463, 10.303], [0.759, 0.473, 6.78], [8.628, 5.723, 3.654], [2.579, 8.535, 3.439], [3.648, 3.445, 1.964], [2.839, 1.976, 6.69], [1.049, 4.753, 0.06], [8.661, 7.466, 8.714], [2.475, 7.632, 9.802], [6.428, 2.487, 1.124], [7.683, 2.976, 3.875], [3.436, 4.671, 4.967], [4.141, 8.799, 0.956], [8.249, 10.238, 7.014], [1.795, 10.226, 9.176], [5.542, 0.318, 7.426], [0.78, 8.069, 7.715]]}}, "structure_relaxed_by_dft": {"cubic_cell_side_angstrom": 10.754, "positions_angstrom": {"B": [[4.395, 0.857, 1.074], [6.741, 8.887, 0.853], [6.462, 0.772, 3.178], [9.223, 1.302, 5.614], [8.836, 10.374, 0.935], [6.804, 9.285, 9.078], [4.349, 9.463, 9.211], [10.514, 7.705, 3.714], [4.742, 7.207, 4.815], [2.949, 5.562, 0.527]], "N": [[1.882, 6.251, 10.609], [1.153, 7.81, 3.958], [1.488, 8.961, 10.244], [10.311, 7.753, 8.865], [6.199, 4.356, 7.111], [3.665, 10.385, 0.977], [1.285, 1.925, 7.586], [9.768, 0.359, 6.472], [7.985, 9.039, 8.248], [6.892, 1.978, 2.68], [3.526, 1.734, 1.897], [0.98, 9.803, 7.672], [5.177, 3.663, 1.067], [4.746, 5.775, 5.105], [5.601, 9.985, 8.768], [6.001, 10.441, 3.656], [8.257, 6.545, 2.152], [10.172, 2.165, 10.093], [10.11, 6.331, 4.121], [8.641, 2.13, 4.867], [3.464, 3.573, 6.306], [10.043, 4.749, 0.303], [4.477, 1.666, 7.39], [4.039, 8.285, 10.05], [9.854, 10.113, 10.671], [10.148, 7.64, 0.962], [7.913, 9.415, 1.506], [2.414, 4.382, 1.175]], "O": [[4.388, 3.798, 9.072], [1.441, 0.875, 9.892], [8.551, 3.956, 8.791], [6.446, 5.111, 9.701], [7.951, 6.312, 7.722], [2.069, 0.81, 5.699], [6.329, 3.589, 4.589], [3.598, 7.915, 4.545], [8.529, 4.149, 3.168], [4.241, 5.83, 0.179], [7.157, 0.675, 7.314], [7.711, 3.011, 0.304], [5.909, 7.909, 4.852], [3.572, 3.894, 3.534], [6.779, 8.664, 10.277], [9.644, 8.702, 3.395], [2.372, 10.118, 3.286], [7.74, 9.56, 5.572], [1.933, 5.334, 5.038], [5.639, 8.534, 1.559], [9.107, 0.872, 1.444], [5.657, 1.107, 0.561], [3.334, 10.236, 8.696], [1.384, 3.774, 9.545], [5.187, 10.096, 6.151], [0.948, 0.808, 1.589], [7.55, 5.808, 4.922], [2.23, 7.452, 8.169], [3.129, 7.967, 1.973], [8.345, 6.684, 10.119], [0.414, 7.156, 6.415]], "Si": [[8.891, 8.168, 2.072], [7.303, 4.926, 8.326], [9.207, 6.234, 0.674], [10.595, 8.602, 10.398], [4.759, 3.409, 7.504], [6.256, 4.964, 5.448], [5.088, 4.572, 10.357], [0.83, 6.477, 4.994], [2.463, 0.37, 2.008], [0.873, 2.293, 9.183], [6.192, 9.504, 5.003], [10.493, 0.875, 0.473], [9.068, 3.46, 10.271], [0.762, 0.462, 6.752], [8.586, 5.71, 3.642], [2.577, 8.502, 3.435], [3.637, 3.428, 1.97], [2.84, 1.964, 6.669], [1.047, 4.75, 0.076], [8.645, 7.447, 8.683], [2.474, 7.613, 9.776], [6.416, 2.473, 1.124], [7.653, 2.968, 3.86], [3.412, 4.653, 4.966], [4.147, 8.747, 0.956], [8.23, 10.215, 6.968], [1.802, 10.208, 9.147], [5.528, 0.307, 7.409], [0.776, 8.05, 7.692]]}}, "notes_on_the_results": {"known_limit": "Over the 6 cells of amorphous Si₇₃B₂₇ oxynitride with 48% N, 10 of the 64 B atoms have only two neighbours. The learned potential's fast quench often leaves such atoms, so boron's coordination here, and the properties that depend on it, needn't be a real glass's."}, "run_times": ["melt and quench on the learned potential PET-MAD-S 1.6 (with VASP's single points, to correct its pressure), 6 runs (98 to 100 atoms): 2,905 to 8,214 s each on 4 vCPUs (AMD EPYC, Intel Xeon).", "r²SCAN+rVV10 relaxation in VASP, 6 runs (98 to 100 atoms): 176 to 677 s each on 16 vCPUs (AMD EPYC, Intel Xeon).", "r²SCAN response to a field in VASP, 4 runs (98 to 100 atoms): 1,082 to 1,292 s each on 16 vCPUs (AMD EPYC).", "r²SCAN+rVV10 force constants in VASP, 4 runs (98 to 100 atoms): 377 to 714 s each on 16 vCPUs (AMD EPYC).", "r²SCAN+rVV10 elastic constants in VASP, 6 runs (98 to 100 atoms): 546 to 1,033 s each on 16 vCPUs (AMD EPYC, Intel Xeon).", "HSE06 levels in VASP, 4 runs (98 to 100 atoms): 126 to 155 s each on 16 vCPUs (AMD EPYC).", "r²SCAN optical spectrum in VASP, 4 runs (98 to 100 atoms): 353 to 689 s each on 16 vCPUs (AMD EPYC, Intel Xeon).", "r²SCAN response to a field in VASP (again, by damped steps, as the Born charges had missed their sum rule), 2 runs (100 atoms): 1,481 to 1,793 s each on 16 vCPUs (AMD EPYC)."]}